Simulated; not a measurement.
{"formula": "Sr3PtZn", "space_group": "P2_1/m", "property": "orbital make-up of the electronic states", "method": {"name": "r²SCAN, with Löwdin's projections of the states", "program": "our DFT code", "known_error": "In our tests on 61 crystals, our DFT code and VASP agreed within 0.05 eV on a centre and 1 point on a share nine times in ten, but another choice of orbitals often changes a share by 10 to 60% of itself, and typically moves a centre by 0.1 eV, or by 0.3 for an early metal's d and 0.7 for a metal's p."}, "notes": ["Our DFT code projects the states on free atoms' orbitals, made orthogonal by Löwdin's method, and our own script averages over energy, so counts and shares are approximate.", "A shell's centre is the mean energy of the middle 80% of its filled states, over all its element's atoms, and its marks are the means around their 10% and 90% points. Its count includes its share of the bonds, so a formally empty shell has one too.", "In our tests against measurement (in arXiv:1505.05245 and arXiv:2007.11150), r²SCAN put the d states of Zn and Cd 1.6 to 3.2 eV too high.", "Energies are from the Fermi level, and states are counted down to −12 eV, or −17 for Zn 3d. A shell may have gaps between its marks, so its centre is a mean and needn't be a level. Weight in a distant band can pull a mark far out, and the centre too.", "Densities of states are of both spins, and are converged to about 5%, except beside narrow peaks and in dips. Those at the Fermi level are averaged over about 0.1 eV, so beside a steep edge they take in its tail.", "The rest of the states lies in shells that aren't named, such as most elements' outer s, or in no orbital, as between the atoms. Most metals' empty p shells aren't projected on, so their neighbours' counts and shares take in part of that weight.", "The empty d shell of Sr is projected on for the shares, and not for the counts.", "The d shell of Sr is wide enough to take in part of the neighbours' states, so its weight at the Fermi level can be too high.", "These states are calculated without spin–orbit coupling, which would split Pt 5d."], "structure": {"cell": {"a": 7.415, "b": 4.293, "c": 11.083, "beta": 103.94}, "sites": [["Sr", "2e", 0.2171, 0.25, 0.0675], ["Sr", "2e", 0.2495, 0.25, 0.4343], ["Sr", "2e", 0.7681, 0.25, 0.238], ["Pt", "2e", 0.9217, 0.25, 0.7789], ["Zn", "2e", 0.5668, 0.25, 0.7231]], "relaxed_in": "r²SCAN", "starting_structure": "a calculated one from the Alexandria database"}, "values": {"filled_shells": {"Pt 5d": {"electrons_per_atom": 9.6, "centre_eV": -2.99, "lower_mark_eV": -3.4, "upper_mark_eV": -2.6}, "Zn 3d": {"electrons_per_atom": 10.0, "centre_eV": -7.46, "lower_mark_eV": -7.5, "upper_mark_eV": -7.4}}, "states_at_the_fermi_level_per_eV_per_atom": 0.83, "mean_states_per_eV_per_atom_in_ranges_from_the_fermi_level": {"−1.5 to 0 eV": 0.46, "−0.3 to 0 eV": 0.7, "0 to 0.3 eV": 0.81, "0 to 1.5 eV": 0.87}, "shares_at_the_fermi_level_percent": {"Sr 4d": 62, "Pt 5d": 3, "the rest": 34}, "states_at_the_fermi_level_per_eV_per_atom_of_its_element": {"Sr 4d": 0.86, "Pt 5d": 0.14, "Zn 3d": 0.007}}, "ground_state": {"method": "r²SCAN", "program": "our DFT code", "energy_above_hull_meV_per_atom": 48, "magnetic_order": "none"}, "notes_on_the_results": {"notes": ["Within 1.5 eV of the Fermi level the density of states, per eV and atom and averaged over about 0.1 eV, is highest (1.02) at +1.30 eV. Within 1.5 eV of the Fermi level it is lowest (0.27) at −0.65 eV."]}, "run_times": {"this_property": ["Our DFT code, r²SCAN single point with density of states, 2 runs (10 atoms, 160 k-points, 810-point k-mesh for the density of states): 35 to 39 s each on 16 vCPUs (AMD EPYC).", "Of these, the runs added for the analysis of the shells (methods run: r²SCAN) used 10 vCPU-minutes.", "Of these, the runs added for the analysis of the Fermi level (methods run: r²SCAN) used 9.3 vCPU-minutes.", "A calculation may also rest on runs that weren't added for it."]}}